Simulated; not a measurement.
{"formula": "C15H17N3O2S", "space_group": "P-1", "property": "orbital make-up of the electronic states", "method": {"name": "r²SCAN+rVV10, with Löwdin's projections of the states", "program": "our DFT code", "known_error": "In our tests on 61 crystals, our DFT code and VASP agreed within 0.05 eV on a centre and 1 point on a share nine times in ten, but another choice of orbitals often changes a share by 10 to 60% of itself, and typically moves a centre by 0.1 eV, or by 0.3 for an early metal's d and 0.7 for a metal's p."}, "notes": ["Our DFT code projects the states on free atoms' orbitals, made orthogonal by Löwdin's method, and our own script averages over energy, so counts and shares are approximate.", "A shell's centre is the mean energy of the middle 80% of its filled states, over all its element's atoms, and its marks are the means around their 10% and 90% points. Its count includes its share of the bonds, so a formally empty shell has one too.", "Energies are from the valence-band top, and states are counted down to −12 eV. A shell may have gaps between its marks, so its centre is a mean and needn't be a level. Weight in a distant band can pull a mark far out, and the centre too.", "The shares of the highest filled and the lowest empty state are means over any states that are degenerate with them. Those within 0.3 eV can differ, since a flatter band nearby can outweigh that state.", "The rest of the states lies in shells that aren't named, such as most elements' outer s, or in no orbital, as between the atoms."], "caution": "Some of these results are doubtful; see the notes after them.", "values": {"filled_shells": {"C 2p": {"electrons_per_atom": 2.8, "centre_eV": -5.27, "lower_mark_eV": -9.4, "upper_mark_eV": -1.6}, "H 1s": {"electrons_per_atom": 0.6, "centre_eV": -5.8, "lower_mark_eV": -10.1, "upper_mark_eV": -3.3}, "O 2p": {"electrons_per_atom": 4.4, "centre_eV": -4.05, "lower_mark_eV": -8.9, "upper_mark_eV": -1.9}, "N 2p": {"electrons_per_atom": 2.9, "centre_eV": -6.95, "lower_mark_eV": -10.0, "upper_mark_eV": -1.8}, "S 3p": {"electrons_per_atom": 4.4, "centre_eV": -1.56, "lower_mark_eV": -5.2, "upper_mark_eV": -0.3}}, "shares_within_0.3_eV_of_the_valence_band_top_percent": {"C 2p": 67, "S 3p": 21, "N 2p": 5, "H 1s": 4, "O 2p": 2, "the rest": 1}, "shares_within_0.3_eV_of_the_conduction_band_bottom_percent": {"C 2p": 39, "O 2p": 33, "N 2p": 20, "S 3p": 4, "H 1s": 2, "the rest": 3}, "shares_of_the_highest_filled_state_percent": {"C 2p": 70, "S 3p": 12, "N 2p": 8, "O 2p": 5, "H 1s": 3, "the rest": 1}, "shares_of_the_lowest_empty_state_percent": {"C 2p": 43, "O 2p": 29, "N 2p": 18, "S 3p": 4, "H 1s": 3, "the rest": 3}}, "structure": {"cell": {"a": 6.899, "b": 8.225, "c": 12.594, "alpha": 88.08, "beta": 76.25, "gamma": 86.63}, "sites": [["C", "2i", 0.1419, 0.3889, 0.384], ["C", "2i", 0.1444, 0.0521, 0.7663], ["C", "2i", 0.1536, 0.7834, 0.9496], ["C", "2i", 0.1643, 0.2741, 0.4625], ["C", "2i", 0.1874, 0.3437, 0.2751], ["C", "2i", 0.2115, 0.8778, 0.7461], ["C", "2i", 0.2197, 0.761, 0.8289], ["C", "2i", 0.2309, 0.1127, 0.4342], ["C", "2i", 0.2549, 0.1854, 0.2449], ["C", "2i", 0.2771, 0.0694, 0.3237], ["C", "2i", 0.2849, 0.7992, 0.645], ["C", "2i", 0.3023, 0.6152, 0.7784], ["C", "2i", 0.3054, 0.8517, 0.534], ["C", "2i", 0.3137, 0.8518, -0.0012], ["C", "2i", 0.3457, 0.4572, 0.8302], ["H", "2i", 0.0132, 0.0897, 0.735], ["H", "2i", 0.018, 0.864, 0.9672], ["H", "2i", 0.0958, 0.5136, 0.4051], ["H", "2i", 0.1028, 0.0752, 0.8537], ["H", "2i", 0.1111, 0.6666, 0.9897], ["H", "2i", 0.1328, 0.3074, 0.5478], ["H", "2i", 0.2034, 0.0707, 0.5934], ["H", "2i", 0.2098, 0.3896, 0.8569], ["H", "2i", 0.2636, 0.1342, 0.7304], ["H", "2i", 0.2602, 0.8648, 0.0871], ["H", "2i", 0.288, 0.1537, 0.1596], ["H", "2i", 0.3297, 0.9463, 0.3011], ["H", "2i", 0.3571, 0.9707, 0.9621], ["H", "2i", 0.4003, 0.4768, 0.903], ["H", "2i", 0.401, 0.5589, 0.6105], ["H", "2i", 0.4475, 0.7698, 0.9842], ["H", "2i", 0.4564, 0.3812, 0.7741], ["O", "2i", 0.0961, 0.6016, 0.2217], ["O", "2i", 0.2164, 0.4247, 0.0958], ["N", "2i", 0.1649, 0.4639, 0.1925], ["N", "2i", 0.2442, 0.011, 0.5221], ["N", "2i", 0.3383, 0.6405, 0.6693], ["S", "2i", 0.3971, 0.7259, 0.4291]], "relaxed_in": "r²SCAN+rVV10", "starting_structure": "a measured one from the Crystallography Open Database"}, "ground_state": {"method": "r²SCAN+rVV10", "program": "our DFT code", "energy_above_hull_meV_per_atom": 244, "magnetic_order": "none"}, "notes_on_the_results": {"notes": ["What a shell has below the lowest energy that is counted, as in the 2s bands of N, O and F, is left out, so its count can be short. That limit may run through a band here, so the marks and centres of H 1s and N 2p may depend on it.", "The remaining notes are on the crystal's structure and ground state.", "In our tests on crystals of molecules, so narrow a gap in r²SCAN+rVV10 was typically 25 to 40% narrower than HSE06's, which may itself be too narrow."]}, "run_times": {"this_property": ["Our DFT code, r²SCAN+rVV10 single point with density of states (76 atoms, 36 k-points, 315-point k-mesh for the density of states): 3.8 min on 16 vCPUs (Intel Xeon)."]}}